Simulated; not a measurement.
{"formula": "VOF", "space_group": "Pnma", "property": "effective masses", "method": {"name": "r²SCAN+U without spin–orbit coupling or phonons, as the bare bands' conductivity masses, averaged over each edge's carriers at 300 K", "program": "The DFT code and BoltzTraP2 26.3.1"}, "notes": ["A carrier's mass is the harmonic mean over directions.", "The distance to the next band is the least at one k-point, among the states within 0.1 eV of the edge.", "A density-of-states mass is that of one band with both spins which would hold as many carriers.", "The moments are held in their order, which a real crystal may have lost at 300 K. Another order, even of nearly the same energy, can halve or double a heavy mass.", "These masses can depend strongly on the U, and with the same U two codes differed by a quarter in one of our tests. Real carriers in such a crystal may hop as small polarons, which are left out.", "Coordinates of k are in the reciprocal axes of the conventional cell.", "The remaining notes are on the crystal's structure and ground state.", "In our tests on oxides, the gap in r²SCAN with a U missed measured ones by 0.5 eV on average, and was about as often too wide as too narrow.", "r²SCAN+U can choose the wrong magnetic order, or give one to a crystal that really has none."], "caution": "Some of these results are doubtful; see the notes after them.", "structure": {"cell": {"a": 9.849, "b": 3.252, "c": 3.712}, "sites": [["V", "4c", 0.101, 0.25, 0.2357], ["O", "4c", 0.0212, 0.25, 0.7433], ["F", "4c", 0.2775, 0.25, 0.5616]], "relaxed_in": "r²SCAN+U (U = 1 eV on V)", "starting_structure": "a calculated one from the Materials Project"}, "values": {"electron_mass_mₑ": 5.9, "electron_masses_by_direction_mₑ": {"along c": 2.6, "along a": 14, "along b": 19}, "electron_density_of_states_mass_mₑ": 7.2, "effective_density_of_conduction_states_at_300_K_per_cm3": 4.9e+20, "conduction_bottom_at": "near k = (0.01, 0.02, 0.42)", "distance_to_the_next_conduction_band_of_its_spin_eV": 0.0, "distance_to_the_conduction_bottom_of_the_other_spin_eV": 1.18, "hole_mass_mₑ": 3.9, "hole_masses_by_direction_mₑ": {"along c": 2.0, "along b": 6.7, "along a": 8.2}, "hole_density_of_states_mass_mₑ": 4.6, "effective_density_of_valence_states_at_300_K_per_cm3": 2.5e+20, "valence_top_at": "near k = (0, 0.15, 0)", "distance_to_the_next_valence_band_of_its_spin_eV": 0.0, "distance_to_the_valence_top_of_the_other_spin_eV": 2.22}, "ground_state": {"method": "r²SCAN+U", "program": "dft", "energy_above_hull_meV_per_atom": 35, "magnetic_order": "ferromagnetic", "kind_of_order_is_decided_in_this_method": false}, "notes_on_the_results": {"notes": ["The gap of these bands, 1.60 eV, is well under HSE06's, 3.14, but HSE06 can overstate the gaps of such compounds, so either may be the nearer.", "The remaining notes are on the crystal's structure and ground state.", "The crystal lies 35 meV per atom above another structure of this formula, one from our own calculations in space group Pmn2_1.", "The magnetic order is undecided, since the lowest states are too close to rank with confidence.", "The gap depends on the order: in r²SCAN+U and on the same k-points, another state, with opposed spins and no net moment, has a gap that is 0.08 eV wider."], "on_the_method": {"known_error": "We have no test on magnets or on bands as narrow as its electrons' and holes', whose masses depend strongly on the functional and the U, and whose real carriers often hop as small polarons."}}, "run_times": {"this_property": ["r²SCAN+U single point with band energies, 6 runs (12 atoms, 512 k-points, spin-polarised): from 7 s (bands at 90 k-points) to 15 s (bands at 320 k-points) on 16 vCPUs, summing to 68 s.", "BoltzTraP2, band interpolation and Boltzmann transport (12 atoms, 8 bands, 590 irreducible k-points): 7 s on 4 vCPUs (AMD EPYC).", "Together these used 19 vCPU-minutes."]}}